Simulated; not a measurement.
{"formula": "RbBrO4", "space_group": "Pnma", "property": "Bader charges", "method": {"name": "r²SCAN, with Bader's analysis of the density", "program": "our DFT code", "known_error": "In our tests on over 100 crystals, our DFT code's and VASP's mean charges of an element differed by 0.01 e in the median, and by about 0.3 e at most, in perchlorates, where our DFT code's match a calculation with all the electrons."}, "notes": ["A Bader charge is not an oxidation state: in a salt it's usually smaller, and in an alloy it also counts how the atoms share the space.", "Our own script averages the atoms' charges, and gives any maximum of the density on a bond between two like atoms of a non-metal or metalloid to those atoms.", "The remaining notes are on the crystal's structure and ground state.", "The gap in r²SCAN is typically 20 to 30% too narrow, by our tests."], "structure": {"cell": {"a": 9.371, "b": 6.01, "c": 7.705}, "sites": [["Rb", "4c", 0.1782, 0.25, 0.1606], ["Br", "4c", 0.0725, 0.25, 0.6853], ["O", "4c", 0.2061, 0.25, 0.5515], ["O", "4c", 0.4225, 0.25, 0.9187], ["O", "8d", 0.0824, 0.0308, 0.8085]], "relaxed_in": "r²SCAN", "starting_structure": "a calculated one from the Materials Cloud three-dimensional crystals database, as copied in the data set Massive Atomic Diversity"}, "values": {"mean_charges_e": {"Rb": 0.92, "Br": 2.81, "O": -0.93}, "mean_basin_volumes_Å3": {"Rb": 26.0, "Br": 9.4, "O": 18.2}}, "ground_state": {"method": "r²SCAN", "program": "our DFT code", "energy_above_hull_meV_per_atom": 253, "magnetic_order": "none"}, "run_times": {"this_property": ["Our DFT code, r²SCAN single point with Bader charges (24 atoms, 90 k-points): 9 s on 16 vCPUs (AMD EPYC)."]}}